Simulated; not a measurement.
{"formula": "MnN4H8Cl2", "space_group": "C2/m", "property": "infrared spectrum", "method": {"name": "r²SCAN+rVV10, from the harmonic vibrations at Γ and the Born charges, with those charges from Berry phases, and with the electronic permittivity in HSE06", "program": "dft", "known_error": "In our tests of r²SCAN on 200 measured infrared and Raman lines of 41 crystals, half of the frequencies were within 1.6% and nine in ten within 7%, soft ones worst, but no intensity was compared with a measurement; none of those tests was on a magnet."}, "notes": ["In our tests HSE06's electronic permittivity was 5% below the measured one in MnO, and 7 to 25% below PBEsol+U's in four oxides.", "By symmetry, the optical modes are 11Ag + 10Bg, seen in Raman spectra alone; and 10Au + 11Bu, seen in infrared spectra alone.", "Only a few kinds of bond are examined in naming a mode's motion, so it may also stretch others.", "The magnetic order has less symmetry than the atoms, and the modes are averaged over its domains, so any splitting that it causes is left out.", "The lines are at their harmonic, transverse frequencies. Stability away from Γ wasn't calculated. Intensities are areas, averaged over directions and for a mole of the formula as it's written. A relative one has the largest as 100, and is null where symmetry forbids the line. Brackets give the direction of the field that is absorbed. Only the main shares of the kinetic energy are given.", "Harmonic stretches of bonds to H lie several per cent above the real ones.", "The remaining notes are on the crystal's structure and ground state.", "Without a U, the gap in r²SCAN+rVV10 of a compound with moments on an open d shell can be several times too narrow.", "r²SCAN+rVV10 can choose the wrong magnetic order, or give one to a crystal that really has none."], "values": {"infrared_active_lines": 21, "strongest_line_cm-1": 3458, "its_intensity_km_per_mol": 706, "total_intensity_km_per_mol": 3719, "highest_polar_longitudinal_frequency_cm-1": 3471, "lines": [{"frequency_cm-1": 84, "symmetry": "Bg", "relative_intensity": null, "raman_active": true, "kinetic_energy": "Cl 54%, N 34%"}, {"frequency_cm-1": 105, "symmetry": "Bu (⊥ b)", "relative_intensity": 2, "raman_active": false, "kinetic_energy": "Mn 38%, N 29%, H 18%"}, {"frequency_cm-1": 114, "symmetry": "Ag", "relative_intensity": null, "raman_active": true, "kinetic_energy": "Cl 99%"}, {"frequency_cm-1": 126, "symmetry": "Au (∥ b)", "relative_intensity": 13, "raman_active": false, "kinetic_energy": "Cl 59%, Mn 30%"}, {"frequency_cm-1": 145, "symmetry": "Bu (⊥ b)", "relative_intensity": 18, "raman_active": false, "kinetic_energy": "Cl 45%, Mn 37%"}, {"frequency_cm-1": 162, "symmetry": "Bg", "relative_intensity": null, "raman_active": true, "kinetic_energy": "N 41%, Cl 40%, H 19%"}, {"frequency_cm-1": 170, "symmetry": "Ag", "relative_intensity": null, "raman_active": true, "kinetic_energy": "Cl 88%"}, {"frequency_cm-1": 196, "symmetry": "Bg", "relative_intensity": null, "raman_active": true, "kinetic_energy": "N 84%", "motion": "shifts N₂H₄ groups"}, {"frequency_cm-1": 198, "symmetry": "Bu (⊥ b)", "relative_intensity": 39, "raman_active": false, "kinetic_energy": "Cl 61%, Mn 19%"}, {"frequency_cm-1": 223, "symmetry": "Au (∥ b)", "relative_intensity": 2, "raman_active": false, "kinetic_energy": "N 54%, H 25%, Mn 18%"}, {"frequency_cm-1": 255, "symmetry": "Bu (⊥ b)", "relative_intensity": 5, "raman_active": false, "kinetic_energy": "N 53%, Mn 32%"}, {"frequency_cm-1": 259, "symmetry": "Ag", "relative_intensity": null, "raman_active": true, "kinetic_energy": "N 68%, H 21%", "motion": "shifts N₂H₄ groups"}, {"frequency_cm-1": 291, "symmetry": "Bg", "relative_intensity": null, "raman_active": true, "kinetic_energy": "N 77%, H 21%", "motion": "turns N₂H₄ groups"}, {"frequency_cm-1": 333, "symmetry": "Ag", "relative_intensity": null, "raman_active": true, "kinetic_energy": "N 74%, H 25%", "motion": "turns N₂H₄ groups"}, {"frequency_cm-1": 346, "symmetry": "Au (∥ b)", "relative_intensity": 7, "raman_active": false, "kinetic_energy": "N 59%, Mn 22%, H 19%", "motion": "turns N₂H₄ groups"}, {"frequency_cm-1": 353, "symmetry": "Bu (⊥ b)", "relative_intensity": 10, "raman_active": false, "kinetic_energy": "N 62%, H 23%", "motion": "turns N₂H₄ groups"}, {"frequency_cm-1": 474, "symmetry": "Bg", "relative_intensity": null, "raman_active": true, "kinetic_energy": "H 85%", "motion": "turns N₂H₄ groups"}, {"frequency_cm-1": 523, "symmetry": "Bu (⊥ b)", "relative_intensity": 46, "raman_active": false, "kinetic_energy": "H 79%, N 20%", "motion": "turns N₂H₄ groups"}, {"frequency_cm-1": 605, "symmetry": "Au (∥ b)", "relative_intensity": 36, "raman_active": false, "kinetic_energy": "H 87%", "motion": "bends N₂H₄ groups"}, {"frequency_cm-1": 668, "symmetry": "Ag", "relative_intensity": null, "raman_active": true, "kinetic_energy": "H 89%", "motion": "bends N₂H₄ groups"}, {"frequency_cm-1": 970, "symmetry": "Au (∥ b)", "relative_intensity": 11, "raman_active": false, "kinetic_energy": "N 87%", "motion": "stretches N–N"}, {"frequency_cm-1": 973, "symmetry": "Ag", "relative_intensity": null, "raman_active": true, "kinetic_energy": "N 87%", "motion": "stretches N–N"}, {"frequency_cm-1": 1134, "symmetry": "Bg", "relative_intensity": null, "raman_active": true, "kinetic_energy": "H 89%", "motion": "bends N₂H₄ groups"}, {"frequency_cm-1": 1178, "symmetry": "Au (∥ b)", "relative_intensity": 11, "raman_active": false, "kinetic_energy": "H 86%", "motion": "bends N₂H₄ groups"}, {"frequency_cm-1": 1179, "symmetry": "Ag", "relative_intensity": null, "raman_active": true, "kinetic_energy": "H 83%, N 17%", "motion": "bends N₂H₄ groups"}, {"frequency_cm-1": 1182, "symmetry": "Bu (⊥ b)", "relative_intensity": 67, "raman_active": false, "kinetic_energy": "H 89%", "motion": "bends N₂H₄ groups"}, {"frequency_cm-1": 1330, "symmetry": "Bu (⊥ b)", "relative_intensity": 4, "raman_active": false, "kinetic_energy": "H 82%, N 18%", "motion": "bends N₂H₄ groups"}, {"frequency_cm-1": 1340, "symmetry": "Bg", "relative_intensity": null, "raman_active": true, "kinetic_energy": "H 81%, N 19%", "motion": "bends N₂H₄ groups"}, {"frequency_cm-1": 1373, "symmetry": "Ag", "relative_intensity": null, "raman_active": true, "kinetic_energy": "H 83%, N 17%", "motion": "bends N₂H₄ groups"}, {"frequency_cm-1": 1375, "symmetry": "Au (∥ b)", "relative_intensity": 5, "raman_active": false, "kinetic_energy": "H 82%, N 18%", "motion": "bends N₂H₄ groups"}, {"frequency_cm-1": 1610, "symmetry": "Au (∥ b)", "relative_intensity": 21, "raman_active": false, "kinetic_energy": "H 96%", "motion": "bends N₂H₄ groups"}, {"frequency_cm-1": 1628, "symmetry": "Bg", "relative_intensity": null, "raman_active": true, "kinetic_energy": "H 93%", "motion": "bends N₂H₄ groups"}, {"frequency_cm-1": 1645, "symmetry": "Bu (⊥ b)", "relative_intensity": 46, "raman_active": false, "kinetic_energy": "H 93%", "motion": "bends N₂H₄ groups"}, {"frequency_cm-1": 1679, "symmetry": "Ag", "relative_intensity": null, "raman_active": true, "kinetic_energy": "H 97%", "motion": "bends N₂H₄ groups"}, {"frequency_cm-1": 3369, "symmetry": "Bg", "relative_intensity": null, "raman_active": true, "kinetic_energy": "H 96%", "motion": "stretches N–H symmetrically"}, {"frequency_cm-1": 3374, "symmetry": "Bu (⊥ b)", "relative_intensity": 11, "raman_active": false, "kinetic_energy": "H 96%", "motion": "stretches N–H symmetrically"}, {"frequency_cm-1": 3375, "symmetry": "Ag", "relative_intensity": null, "raman_active": true, "kinetic_energy": "H 96%", "motion": "stretches N–H symmetrically"}, {"frequency_cm-1": 3375, "symmetry": "Au (∥ b)", "relative_intensity": 10, "raman_active": false, "kinetic_energy": "H 96%", "motion": "stretches N–H symmetrically"}, {"frequency_cm-1": 3448, "symmetry": "Au (∥ b)", "relative_intensity": 64, "raman_active": false, "kinetic_energy": "H 91%", "motion": "stretches N–H antisymmetrically"}, {"frequency_cm-1": 3449, "symmetry": "Ag", "relative_intensity": null, "raman_active": true, "kinetic_energy": "H 91%", "motion": "stretches N–H antisymmetrically"}, {"frequency_cm-1": 3453, "symmetry": "Bg", "relative_intensity": null, "raman_active": true, "kinetic_energy": "H 91%", "motion": "stretches N–H antisymmetrically"}, {"frequency_cm-1": 3458, "symmetry": "Bu (⊥ b)", "relative_intensity": 100, "raman_active": false, "kinetic_energy": "H 92%", "motion": "stretches N–H antisymmetrically"}]}, "structure": {"cell": {"a": 8.927, "b": 7.96, "c": 4.25, "beta": 107.17}, "sites": [["Mn", "2a", 0, 0, 0], ["N", "8j", 0.0518, 0.1982, 0.3979], ["H", "8j", 0.0531, 0.3151, 0.2993], ["H", "8j", 0.1607, 0.1749, 0.5547], ["Cl", "4i", 0.2896, 0, 0.0265]], "relaxed_in": "r²SCAN+rVV10", "starting_structure": "a measured one from the Crystallography Open Database"}, "ground_state": {"method": "r²SCAN+rVV10", "program": "dft", "energy_above_hull_meV_per_atom": 145, "magnetic_order": "antiferromagnetic"}, "notes_on_the_results": {"notes": ["The Born charges, as means over directions and each element's atoms, are 2.15 for Mn, −0.60 for N, 0.33 for H and −1.21 for Cl. A line's dipole needn't follow from the mean Born charges, since their principal values run from −1.55 to −1.00 for Cl."]}, "run_times": {"this_property": ["r²SCAN+rVV10 finite-difference Γ-point phonons with their ground state (30 atoms, 36 k-points, spin-polarised): 14 min on 16 vCPUs (Intel Xeon).", "r²SCAN+rVV10 single point with Berry-phase polarisation, 46 runs (30 atoms, 48 k-points, spin-polarised): 10 to 48 s each on 16 vCPUs, summing to 16 min.", "HSE06 single point (30 atoms, 12 k-points, spin-polarised): 26 s on 16 vCPUs (Intel Xeon).", "HSE06 DFPT permittivity and Born charges with their ground state (30 atoms, 12 k-points, further k-points of its own for the field's response, spin-polarised): 5.8 min on 16 vCPUs (Intel Xeon).", "Together these used 9.8 vCPU-hours."]}}